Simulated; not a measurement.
{"formula": "Ca2Cu", "space_group": "C2/m", "property": "Bader charges", "method": {"name": "r²SCAN, with Bader's analysis of the density", "program": "our DFT code", "known_error": "In our tests on over 100 crystals, our DFT code's and VASP's mean charges of an element differed by 0.01 e in the median, and by about 0.3 e at most, in perchlorates, where our DFT code's match a calculation with all the electrons."}, "notes": ["Sites are numbered by element in the order of the structure's list, and are given only where an element's atoms differ by 0.05 e or more.", "A Bader charge is not an oxidation state: in a salt it's usually smaller, and in an alloy it also counts how the atoms share the space.", "Our own script averages the atoms' charges, and gives any maximum of the density on a bond between two like atoms of a non-metal or metalloid to those atoms.", "Electrons between the atoms, as in an electride, count as an atom's unless the density has a maximum there."], "caution": "The crystal's structure or ground state is in some doubt; see the notes after the results.", "values": {"mean_charges_e": {"Ca": 0.99, "Cu": -1.99}, "charges_of_unlike_sites_e": {"Ca1": 1.18, "Ca2": 0.81}, "mean_basin_volumes_Å3": {"Ca": 23.4, "Cu": 42.9}}, "structure": {"cell": {"a": 13.104, "b": 3.978, "c": 8.72, "beta": 127.81}, "sites": [["Ca", "4i", 0.0789, 0, 0.3757], ["Ca", "4i", 0.3207, 0, 0.9109], ["Cu", "4i", 0.3945, 0, 0.3379]], "relaxed_in": "r²SCAN", "starting_structure": "a calculated one from the Alexandria database"}, "ground_state": {"method": "r²SCAN", "program": "our DFT code", "energy_above_hull_meV_per_atom": 29, "magnetic_order": "none"}, "notes_on_the_results": {"notes": ["The remaining notes are on the crystal's structure and ground state.", "The crystal lies 29 meV per atom above another structure of this formula, one from the Materials Project in space group Pnma."]}, "run_times": {"this_property": ["Our DFT code, r²SCAN single point with Bader charges (6 atoms, 540 k-points): 39 s on 4 vCPUs (Intel Xeon)."]}}